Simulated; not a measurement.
{"title": "H(g) + F* → HF(g), at a surface Si atom on otherwise H-covered 3C-SiC(001)-2×1", "sort": "abstraction by a radical", "process": "epitaxy on 3C-SiC from the vapour, or its doping, pretreatment or contamination", "equation": "H(g) + F* → HF(g)", "surface": "H-covered 3C-SiC(001)-2×1: rows of dimers, eight to a cell, on the face that ends in Si. Each dangling bond bears H, except at the reacting site. The site is the two atoms of one dimer (Si and Si), of which the first bears F and the second H. The step takes place at the first of those two atoms. In the equation, * marks a group on the surface.", "molecules": ["atomic hydrogen"], "series": [{"series": "abstraction by a radical, as the reaction changes (crystal: 3C-SiC; face: (001)-2×1; cover of the other sites: H; other atom's group: H; at a surface Si atom)", "what_changes": "the reaction", "here": "H(g) + F* → HF(g)"}, {"series": "abstraction by a radical, as the crystal changes (reaction: H(g) + F* → HF(g); face: (001)-2×1; cover of the other sites: H; other atom's group: H)", "what_changes": "the crystal", "here": "3C-SiC, at a surface Si atom"}], "method": {"slab": "The slab has 7 atomic layers, and was built at the bulk's r²SCAN+rVV10 lattice constants. Its lowest two layers are held, as is the underside's ending of H on dimers. The top's reconstruction and cover were chosen, and weren't tested against others. For this record DFT relaxed all but the 48 held atoms of the slab's 144 (Si₆₄C₄₈H₃₁F), in a periodic cell of 12.31 by 12.31 Å at 90° (1.52 nm²) that is 22.5 Å high.", "dft": "Plane-wave PAW DFT in our DFT code, with a cutoff of 570 eV (around which the plane waves fade out), a 2×2 mesh of k-points shifted from Γ by 0.5 and 0.5 of a step, Gaussian smearing of 0.02 eV and a dipole correction. Each gas is one molecule in a box, at the same cutoff. Structures were converged on r²SCAN+rVV10's own forces, to 0.03 eV/Å unless a doubt says otherwise, by our optimiser, in which a learned potential only chooses the next point. Each energy is then a single point with a search for lower electronic states, magnetic ones included. The values in HSE06-D3(BJ), rev-vdW-DF2, RPBE and ωB97M-V are such single points on r²SCAN+rVV10's structures, and not those methods' own minima or saddles. RPBE has no dispersion term, so can put a state that dispersion binds, as it does a large adsorbed molecule, far too high.", "search": "Paths were searched with the potential PET-MAD (PET-MAD-S 1.6, learned from r²SCAN without spin), with D3(BJ) added. From 1 choice of reacting atoms it relaxed 240 poses with the bonds half made, tried to climb from 13 of them to saddles, and drove the bonds from 78 other starts, and found 0 paths. A path, or another reaction altogether, may exist.", "zero_point_terms": "They are harmonic, from the vibrations of 9 atoms at and around the reacting bonds, with all the others held. Each is for r²SCAN+rVV10's own states, and needn't suit a method whose value is between others.", "warnings": "The optimiser's points go through the program's interface for dynamics, which can warn of a trajectory's energy whenever the search jumps to an unrelated structure. A real change of electronic state at a given structure shows against its single point, and is then listed as a doubt."}, "known_errors": ["This sort of step missed our check against measurements. Against 3 measured activation energies for an H atom to take hydrogen from silicon or diamond, with zero-point terms added and the lowest of our mechanisms for each, r²SCAN+rVV10 was off by 0.15 eV on average (131% of their mean size), and too low in each. Most of that error is diamond's, as silicon has almost no barrier.", "In 94 random steps of this kind, a second search with two to four times the tries found a path more than 0.1 eV lower, or one with no barrier, in 6, where barriers averaged 1.0 eV. Six slower ones hadn't ended, and neither search can find a mechanism that wasn't among its routes.", "On our structures, mostly of non-metals, VASP's single points repeated 133 of r²SCAN+rVV10's barriers to 0.008 eV on average (1% of their mean size), and 159 reaction energies to 0.012 eV (1%). A finer k-mesh moved such values by under 0.01 eV on average (under 1%), and by 0.17 eV at most.", "Energies are electronic ones, extrapolated to no smearing, with no zero-point, thermal or entropy terms and no spin–orbit coupling. They hold for this slab and coverage, and the slab's size wasn't varied for this case."], "reacting_bonds": {"where_the_product's_search_began": "the radical bonds to the F atom", "bonds_to_form": ["H145–F143"], "bonds_to_break": ["Si11–F143"]}, "outcome": "No path for this step was found, so the barrier is unknown. One search ended thus: “The search with the potential found no path.” The product is the lowest that a separate search with the potential found, relaxed by DFT.", "values": [{"quantity": "barrier", "definition": "No path was found.", "eV": null}, {"quantity": "reaction energy", "definition": "The energy of the products apart less that of the reactants apart. It's negative where the step releases energy.", "eV": {"r²SCAN+rVV10": 0.31, "HSE06-D3(BJ)": 0.3, "rev-vdW-DF2": 0.1, "RPBE": -0.04, "ωB97M-V": 0.43}, "agreement": "The slab's 4 methods with dispersion agree on the sign, and span 0.33 eV, or 106% of r²SCAN+rVV10's value. RPBE, without dispersion, has the opposite sign to r²SCAN+rVV10.", "zero_point_term_to_add_eV": {"r²SCAN+rVV10": 0.17}}], "states": {"about": "All of these are r²SCAN+rVV10's, unless a key names another method. An atom's number is its place in the cell, and a bonded neighbour is any atom within about 1.3 times the sum of the covalent radii, which at a saddle can be a mere contact. Stiff vibrations are the harmonic ones above 1300 cm⁻¹, of the atoms around the reacting bonds alone. Bader's charges are left out where their basins were doubtful, and on a slab with covalent bonds between like atoms, where their signs can mislead. Löwdin's are on another scale, and are too positive by the electrons that their orbitals miss, as their mean shows. Atoms' moments are Hirshfeld's. A slab's gap and edges are those of the whole thin slab at its k-points, surface states and underside included, so they aren't the material's own. Those points omit Γ, so they can overstate even the slab's gap, and serve only to compare states. Where a molecule has no bound empty level, its LUMO is a state of its box. The dipole is the whole cell's, and is positive where its positive end is on top.", "in_order": [{"state": "the surface before the step", "is": "a minimum", "lengths_Å": {"Si11–F143": 1.6}, "stiff_vibrations_per_cm": [2203], "bonded_neighbours_Å": {"Si11": "F143 1.60, C23 1.87, C27 1.87, Si12 2.36", "F143": "Si11 1.60"}, "loewdin_charges_e": {"Si11": 1.12, "F143": -0.47, "mean of all atoms": 0.04}, "gap_eV": {"r²SCAN+rVV10": 2.49, "HSE06-D3(BJ)": 3.04}, "band_edges_from_the_vacuum_eV": {"r²SCAN+rVV10": {"highest_filled": -5.62, "lowest_empty": -3.13}, "HSE06-D3(BJ)": {"highest_filled": -5.95, "lowest_empty": -2.92}}, "dipole_e_Å": 0.03}, {"state": "the arriving gas", "is": "an atom of H", "bonded_neighbours_Å": {"H145": "none"}, "loewdin_charges_e": {"H145": 0.0, "mean of all atoms": 0.0}, "moments_muB": {"molecule": 1.0, "H145": 1.0}}, {"state": "the surface after the step", "is": "a minimum", "stiff_vibrations_per_cm": [2206], "bonded_neighbours_Å": {"Si11": "C23 1.89, C27 1.89, Si12 2.39"}, "loewdin_charges_e": {"Si11": 0.49, "mean of all atoms": 0.04}, "moments_muB": {"cell": 1.0, "Si11": 0.58}, "gap_eV": {"r²SCAN+rVV10": 1.61, "HSE06-D3(BJ)": 2.01}, "band_edges_from_the_vacuum_eV": {"r²SCAN+rVV10": {"highest_filled": -5.09, "lowest_empty": -3.47}, "HSE06-D3(BJ)": {"highest_filled": -5.32, "lowest_empty": -3.32}}, "dipole_e_Å": 0.11}, {"state": "the leaving gas", "is": "a molecule of HF", "lengths_Å": {"H145–F143": 0.92}, "stiff_vibrations_per_cm": [4093], "bonded_neighbours_Å": {"F143": "H145 0.92", "H145": "F143 0.92"}, "loewdin_charges_e": {"F143": -0.46, "H145": 0.53, "mean of all atoms": 0.04}, "homo_lumo_gap_eV": {"r²SCAN+rVV10": 9.74, "HSE06-D3(BJ)": 10.74}}]}, "structures": {"about": "Positions in Å of the reacting groups and the atoms that hold them, with the vacuum along +z. The slab is periodic in its plane, so two bonded atoms may be printed a cell apart. The minima and saddles are r²SCAN+rVV10's.", "the surface before the step": "Si11 6.53 6.16 13.76; Si12 8.90 6.16 13.79; C23 6.17 4.62 12.77; C27 6.17 7.69 12.77; F143 5.81 6.16 15.19", "the surface after the step": "Si11 6.50 6.15 13.79; Si12 8.89 6.16 13.79; C23 6.17 4.61 12.76; C27 6.17 7.71 12.75"}, "run_times": ["relaxations with the learned potential PET-MAD and D3(BJ) (144 atoms): 33 s on 8 vCPUs (AMD EPYC).", "search for the step's paths with the learned potential PET-MAD and D3(BJ), 2 runs (145 atoms): 7,175 to 11,689 s each on 16 vCPUs (AMD EPYC).", "search for the lowest product with the learned potential PET-MAD and D3(BJ), 2 runs (145 atoms): 118 to 151 s each on 16 vCPUs (AMD EPYC, Intel Xeon).", "r²SCAN+rVV10 relaxation in our DFT code, with the learned potential PET-MAD choosing the steps, 4 runs (143 to 144 atoms): 75 to 1,619 s each on 16 vCPUs (AMD EPYC, Intel Xeon).", "r²SCAN+rVV10 single point in our DFT code, with a search for lower electronic states, 4 runs (143 to 144 atoms): 120 to 440 s each on 16 vCPUs (AMD EPYC, AMD EPYC 9755, Intel Xeon).", "r²SCAN+rVV10 relaxation of a molecule in our DFT code, with the learned potential PET-MAD choosing the steps, 3 runs (1 to 2 atoms): 18 to 53 s each on 8 vCPUs (AMD EPYC, Intel Xeon).", "r²SCAN+rVV10 single point of a molecule in our DFT code, with a search for lower electronic states, 3 runs (1 to 2 atoms): 19 to 44 s each on 8 vCPUs (AMD EPYC, AMD EPYC 9755, Intel Xeon).", "rev-vdW-DF2 single point of a molecule in our DFT code, with a search for lower electronic states, 3 runs (1 to 2 atoms): 13 to 26 s each on 8 vCPUs (AMD EPYC, Intel Xeon).", "RPBE single point of a molecule in our DFT code, with a search for lower electronic states, 3 runs (1 to 2 atoms): 7 to 16 s each on 8 vCPUs (AMD EPYC, AMD EPYC 9755).", "HSE06-D3(BJ) single point of a molecule in our DFT code, with a search for lower electronic states, 3 runs (1 to 2 atoms): 15 to 25 s each on 8 vCPUs (AMD EPYC, AMD EPYC 9755, Intel Xeon).", "ωB97M-V single point of a molecule in our DFT code, with a search for lower electronic states, 3 runs (1 to 2 atoms): 34 to 69 s each on 8 vCPUs (AMD EPYC, Intel Xeon).", "rev-vdW-DF2 single point in our DFT code, with a search for lower electronic states, 4 runs (143 to 144 atoms): 135 to 226 s each on 16 vCPUs (AMD EPYC 9755).", "RPBE single point in our DFT code, with a search for lower electronic states, 4 runs (143 to 144 atoms): 68 to 179 s each on 16 vCPUs (AMD EPYC, AMD EPYC 9755, Intel Xeon, Intel Xeon 6975P-C).", "HSE06-D3(BJ) single point in our DFT code, with a search for lower electronic states, 4 runs (143 to 144 atoms): 20 to 22 s each on one H100.", "ωB97M-V single point in our DFT code, with a search for lower electronic states, 4 runs (143 to 144 atoms): 70 to 83 s each on one H100.", "r²SCAN+rVV10 force constants by finite differences in our DFT code, 4 runs (143 to 144 atoms): 638 to 1,875 s each on 16 vCPUs (AMD EPYC, Intel Xeon, Intel Xeon 6975P-C).", "r²SCAN+rVV10 force constants by finite differences in our DFT code, 3 runs (1 to 2 atoms): 40 to 65 s each on 8 vCPUs (AMD EPYC, AMD EPYC 9755, Intel Xeon).", "r²SCAN+rVV10 search for saddles and their ends in our DFT code, with the learned potential PET-MAD choosing the steps (145 atoms): 4,130 s on 16 vCPUs (Intel Xeon)."]}